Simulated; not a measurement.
{"formula": "Ti3MoN4", "space_group": "Pm-3m", "property": "phonon-limited electrical resistivity", "method": {"name": "An attempt at harmonic phonons and their coupling to the electrons by linear response in r²SCAN, without spin–orbit coupling", "program": "dft", "known_error": "In our tests, several metals that have been made had an imaginary phonon in PBEsol, and of the 48 that didn't, three had one in r²SCAN."}, "values": {"resistivity_300K_microohm_cm": null}, "structure": {"cell": {"a": 4.254}, "sites": [["Ti", "3c", 0, 0.5, 0.5], ["Mo", "1a", 0, 0, 0], ["N", "1b", 0.5, 0.5, 0.5], ["N", "3d", 0.5, 0, 0]], "relaxed_in": "r²SCAN", "starting_structure": "an ordered model of a disordered alloy, made by putting other elements into a structure from the Materials Project or the Crystallography Open Database and relaxing it with the learned potential PET-OMat"}, "ground_state": {"method": "r²SCAN", "program": "dft", "energy_above_hull_meV_per_atom": 95, "magnetic_order": "none"}, "notes_on_the_results": {"notes": ["No value is given. In r²SCAN it has an imaginary harmonic phonon, of 14.8i meV at Γ. The crystal may distort, or be held by its atoms' own motion, or the functional may be wrong. Over the three modes of that frequency, N has 44% of the atoms' mean square displacement, Ti 30% and Mo 26%. Of the mean square motion between N and its nearest neighbours (Ti and Mo), nearly all is across the bonds. The run stops at the first phonon past about 2.5i meV, so any that it hadn't reached may be more strongly imaginary."]}, "run_times": {"this_property": ["r²SCAN single point, 2 runs (8 atoms): 5 s (108 k-points) and 6 s (1,024 k-points) on 4 vCPUs (AMD EPYC).", "r²SCAN relaxation (8 atoms, 500 k-points, 4 steps): 8 s on 4 vCPUs (AMD EPYC).", "r²SCAN DFPT electron–phonon coupling with its ground state, Boltzmann resistivity and Eliashberg equations, stopped early after an imaginary phonon (8 atoms, 9×9×9 k-mesh, 3×3×3 q-mesh): 2.4 min on 60 vCPUs (Intel Xeon).", "Together these used 2.5 vCPU-hours."]}}